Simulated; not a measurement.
{"step": "Hf(NH2)Br* → Hf(HBr)(NH)*", "face": "HfN(100)", "about": "Part of a network of reactions for the thermal atomic layer deposition of HfN on itself. The slab was cut from the crystal at rev-vdW-DF2's lattice (a = 4.529 Å), and is 6.9 Å thick, with its lowest 50% of atoms held and Hf and N outermost. In rev-vdW-DF2 it had the lowest surface energy of 6 endings with the film's own formula, of 6 low-index faces that aren't polar, each in its smallest cell. In rev-vdW-DF2's tests of this slab with Cl, CO and an adatom, a finer k-mesh than the energies' moved an energy of adsorption by up to 0.02 eV (1.1%), a wider cell (where the site was the same) by 0.01 eV (0.6%), and more held layers by 0.07 eV (3.0%), where the percentages are of those energies' mean size. Its low work function can bring the program's warning of density in the vacuum, but 7.5 Å more vacuum moved the energies of NH₃, NH₂ and Br by at most 0.001 eV (0.1% of their binding). Vibrations are taken on a rigid slab, so by the reduced mass the stretch of a bond to one of its N, other than H's, can be a quarter or more too low.", "method": "Plane-wave PAW DFT in our DFT code. rev-vdW-DF2 made the structures and vibrations, from starts that learned potentials proposed, and r²SCAN+rVV10, optB88-vdW and RPBE are single points on those structures. optB88-vdW is close kin to rev-vdW-DF2, so their agreement shows little, and RPBE has no dispersion, so it binds large fragments too weakly. A star marks what is adsorbed. Each fragment is alone in its cell on a clean face, where a film that grows is crowded and rough. Energies are electronic, with no zero-point energy unless they say so. The slab is Hf40N40, with its lowest 40 atoms held, in a cell of 1.03 nm² by 25 Å, with a dipole correction. Its k-mesh is 2×2 shifted for structures and 3×3 for energies, which are extrapolated from a Gaussian smearing of 0.2 eV. Each energy had a search for lower electronic states. rev-vdW-DF2's also tested for a magnet, and the other methods have spin only where it found one. Wavenumbers are with the slab held still, so by the reduced mass the stretch of a bond to one of its atoms is too low, by up to about half where that atom is much the lighter. Reactants and products are each at their lowest found, and apart, from runs that aren't among those timed here. Atoms count as bonded within 1.22 times the sum of their covalent radii plus 0.1 Å, and hollows of different stacking aren't told apart.", "search": "The learned potential PET-MAD began 18 scans and 40 guesses with the bonds half made, and refined the lowest, which it also tried at 24 other places. Another learned potential climbed from 32 copies of the lowest tops. DFT tried 1 of the lowest paths, and a lower one may exist. Moves between sites and conformers are taken to be faster than the step. One calculator jumped between all these structures, which is the likely cause of any warning on its trajectory's energy.", "known_errors": ["Against 15 barriers of small molecules on Ru, Rh, Ir and NiAl, derived from measurements (three are those of functionals that match molecular beams, one of them RPBE), the mean absolute error was 0.41 eV (46% of the mean size) in rev-vdW-DF2, 0.50 (55%) in r²SCAN+rVV10, 0.35 (39%) in optB88-vdW and 0.16 (18%) in RPBE. On average rev-vdW-DF2 put the 7 from the gas 0.56 eV (77%) too low, the 5 splittings on the surface 0.29 eV (31%) too low and the 3 recombinations 0.28 eV (22%) too high. In rev-vdW-DF2, 29 differences between them of over 0.2 eV (0.87 on average) were 58% off, and 86% had the right sign. So rev-vdW-DF2 missed our pass mark (0.2 eV and 25%, with differences under 50% off and 85% right in sign). RPBE met it. Trends between faces are barely tested. No measured case had a halogen, a precursor or a large ligand, or was on Mo or a silicide.", "In all 26 whole reactions that were checked against tabulated enthalpies (of metal halides, carbonyls and RuO₄), all four methods put the way from the gaseous precursor to the film too far uphill, by a mean 1.6 to 1.9 eV a molecule (47% to 57% of the mean size). Their spread doesn't show this error, and how it's shared among the steps is unknown.", "A random 162 steps were searched again on PET-MAD alone, about three times as hard and from another seed. In rev-vdW-DF2 its top was over 0.1 eV lower (about 14% of a typical barrier) in 24, and that much higher in 11. Only 10 of the lower ones were converged saddles that lead to the products, and those were at most 0.5 eV lower.", "As a test of the program alone, VASP made r²SCAN+rVV10 single points on the same structures for 1099 steps of smaller fragments without spin. Its barriers differed from our DFT code's by a mean 0.004 eV (0.6% of their mean size), and by at most 0.03."], "outcome": "On the lowest proposed path DFT couldn't converge this step's saddle, so the barrier is only an estimate, which may be too high or too low. The top is no stationary point: DFT relaxed it with its reacting coordinates held where PET-MAD's path was highest, and with springs on any other bond within the adsorbate that was about to part. ", "reaction_energy_eV": {"rev-vdW-DF2": 2.88, "r²SCAN+rVV10": 3.11, "optB88-vdW": 2.88, "RPBE": 2.69, "range": "0.42 eV, 15% of their mean size (0.23 eV without RPBE)", "signs": "agree"}, "in_rev-vdW-DF2": {"apart": {"Hf(NH2)Br*": "Hf to 4 Hf and 1 N; Br to 1 Hf; N to 1 Hf", "Hf(HBr)(NH)*": "Hf to 4 Hf and 1 N; N to 1 Hf"}, "at_the_top": {"bonds_to_the_slab_Å": {"Hf1–N(s)": [2.1], "Hf1–Hf(s)": [3.06, 3.16, 3.16, 3.19], "N3–Hf(s)": [2.14]}, "own_bonds_Å": {"Hf1–Br2": 2.79, "Hf1–N3": 1.97, "Br2–H4": 1.47, "N3–H5": 1.02}, "bader_charge_e": -0.22, "bader_charges_e": {"Hf1": 1.08, "Br2": -0.25, "N3": -1.46, "H4": 0.07, "H5": 0.34}, "work_function_eV": {"clean": 2.87, "with_it": 2.85}, "d_band_centre_of_the_bonded_atoms_when_clean_eV": 1.44, "moment_of_the_cell_μB": 0.57, "largest_move_of_a_slab_atom_Å": 0.23, "wavenumbers_cm-1": "341i 163i 14 49 67 97 98 152 169 282 372 513 632 1915 3411", "structure_Å": "Hf1 0.00 0.00 2.09; Br2 0.38 0.80 4.73; N3 -0.88 -1.76 2.20; H4 -0.21 -0.32 5.46; H5 -1.18 -2.42 2.91; Hf(s) -2.07 1.08 -0.05; Hf(s) 1.05 2.10 -0.07; Hf(s) 2.10 -1.01 -0.05; Hf(s) -1.03 -2.06 0.08; N(s) 0.00 0.00 -0.01"}}, "doubts": ["Some of these results are doubtful; see the notes after them."], "notes_on_the_results": {"doubts": ["Hf(HBr)(NH)* has a pose 0.20 eV lower in rev-vdW-DF2 that counts as broken, though its Br–H distance is only 2.08 Å, so its energy depends on where a bond is taken to end."]}, "run_times": ["a search for a fragment's poses with the learned potential PET-MAD (85 atoms): 452 s on 16 vCPUs (AMD EPYC).", "a search for a step's saddles with the learned potential PET-MAD (85 atoms): 1,279 s on 16 vCPUs (AMD EPYC).", "rev-vdW-DF2 search for a saddle and its ends in our DFT code, with the learned potential PET-MAD choosing the steps (85 atoms): 5,697 s on 16 vCPUs (Intel Xeon).", "rev-vdW-DF2 relaxation of a slab in our DFT code (80 atoms): 41 s on 16 vCPUs (AMD EPYC).", "rev-vdW-DF2 single point on a slab in our DFT code, with a search for lower electronic states, 3 runs (80 to 85 atoms): 50 to 1,513 s each on 16 vCPUs (AMD EPYC, Intel Xeon).", "r²SCAN+rVV10 single point on a slab in our DFT code, with a search for lower electronic states, 2 runs (80 to 85 atoms): 185 to 2,056 s each on 16 vCPUs (AMD EPYC, Intel Xeon).", "optB88-vdW single point on a slab in our DFT code, with a search for lower electronic states, 2 runs (80 to 85 atoms): 68 to 1,452 s each on 16 vCPUs (AMD EPYC, Intel Xeon).", "RPBE single point on a slab in our DFT code, with a search for lower electronic states, 2 runs (80 to 85 atoms): 60 to 650 s each on 16 vCPUs (AMD EPYC).", "searches for saddles and their ends with a learned potential, and not DFT (85 atoms): 12 s on one shared H100.", "rev-vdW-DF2 force constants of an adsorbate by finite differences in our DFT code (85 atoms): 1,863 s on 16 vCPUs (Intel Xeon)."]}